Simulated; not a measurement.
{"formula": "La2AgGeSe5", "space_group": "Cmc2_1", "property": "Bader charges", "method": {"name": "r²SCAN+rVV10, with Bader's analysis of the density", "program": "our DFT code", "known_error": "In our tests on over 100 crystals, our DFT code's and VASP's mean charges of an element differed by 0.01 e in the median, and by about 0.3 e at most, in perchlorates, where our DFT code's match a calculation with all the electrons."}, "notes": ["Sites are numbered by element in the order of the structure's list, and are given only where an element's atoms differ by 0.05 e or more.", "A Bader charge is not an oxidation state: in a salt it's usually smaller, and in an alloy it also counts how the atoms share the space.", "Our own script averages the atoms' charges, and gives any maximum of the density on a bond between two like atoms of a non-metal or metalloid to those atoms.", "Electrons between the atoms, as in an electride, count as an atom's unless the density has a maximum there."], "values": {"mean_charges_e": {"Ag": 0.34, "La": 1.85, "Ge": 0.83, "Se": -0.98}, "charges_of_unlike_sites_e": {"Se1": -0.76, "Se2": -1.04, "Se3": -0.93, "Se4": -1.14, "Se5": -1.02}, "mean_basin_volumes_Å3": {"Ag": 19.6, "La": 22.0, "Ge": 15.9, "Se": 29.0}}, "structure": {"cell": {"a": 4.361, "b": 17.749, "c": 11.602}, "sites": [["Ag", "4a", 0, 0.2197, 0], ["La", "4a", 0, 0.1223, 0.3466], ["La", "4a", 0, 0.1263, 0.7262], ["Ge", "4a", 0, 0.4323, 0.5725], ["Se", "4a", 0, 0.0425, 0.9842], ["Se", "4a", 0, 0.2949, 0.3548], ["Se", "4a", 0, 0.3136, 0.6775], ["Se", "4a", 0, 0.3661, 0.0321], ["Se", "4a", 0, 0.4974, 0.7583]], "relaxed_in": "r²SCAN+rVV10", "starting_structure": "a calculated one from the Alexandria database"}, "ground_state": {"method": "r²SCAN+rVV10", "program": "our DFT code", "energy_above_hull_meV_per_atom": 94, "magnetic_order": "none"}, "run_times": {"this_property": ["Our DFT code, r²SCAN+rVV10 single point with Bader charges (18 atoms, 240 k-points): 44 s on 16 vCPUs (AMD EPYC)."]}}